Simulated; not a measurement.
{"formula": "Fe2TcI8", "space_group": "C2/m", "property": "magnetic ground state among collinear orders", "method": {"name": "r²SCAN+U+rVV10 (U = 2.5 eV on Fe)", "program": "dft", "known_error": "On oxides and halides with a U in our tests, it told rightly whether a magnet has a net moment or is an antiferromagnet in 158 of 184, missed measured ordered moments by 0.3 μB on average, and gave an order to 10 of 11 that really have none. Its competing phases and elements may have used any of our builds. Put on one zero, their energies agreed within 0.13 meV per atom in nine of ten, but about one magnetic run in fifty ended in another state."}, "notes": ["The moments are spins alone, and a site's is that within a sphere whose radius is about 0.4 of its atom's shortest bond. That holds only a third to three quarters of a 4d or 5d ion's spin.", "A label such as I2 counts that element's sites, in the structure's order.", "The values with spin–orbit coupling rest on a further run, with no atom moved and the spins started along c. All the others leave it out.", "With spin–orbit coupling a gap in r²SCAN+U+rVV10 is usually too narrow, so it needn't be nearer the real one than the gap without."], "caution": "Some of these results are doubtful; see the notes after them.", "values": {"magnetic_order": "antiferromagnetic", "kind_of_order_is_decided_in_this_method": false, "net_moment_μB_per_formula_unit": 0.0, "site_moments_μB": {"Fe": [3.51, -3.51], "Tc": [2.32, -2.32], "I2": [0.04, -0.04]}, "with_spin_orbit": {"sizes_of_spin_moments_μB": {"Fe": 3.51, "Tc": 2.3}}, "without_it_on_the_same_k_points": {"sizes_of_spin_moments_μB": {"Fe": 3.51, "Tc": 2.32}}, "list_of_orders": [{"order": "spins opposed in all of the Fe–Tc pairs at 3.71 Å, all at 4.70 Å and all of the Fe–Fe pairs at 4.92 Å", "energy_meV_per_magnetic_atom": -23}, {"order": "the ground state's order (spins opposed in all of the Fe–Tc pairs at 3.71 Å, all at 4.70 Å and half of the Fe–Fe pairs at 4.92 Å)", "energy_meV_per_magnetic_atom": -23}, {"order": "Fe opposed to Tc (spins opposed in all of the Fe–Tc pairs at 3.71 Å, all at 4.70 Å and none of the Fe–Fe pairs at 4.92 Å)", "energy_meV_per_magnetic_atom": -23}, {"order": "parallel spins", "energy_meV_per_magnetic_atom": 0}]}, "structure": {"cell": {"a": 14.518, "b": 8.217, "c": 6.858, "beta": 89.13}, "sites": [["Fe", "4i", 0.1683, 0, 0.5769], ["Tc", "2a", 0, 0, 0], ["I", "4i", 0.1662, 0, 0.1905], ["I", "4i", 0.3357, 0, 0.6843], ["I", "8j", 0.0701, 0.2364, 0.7573]], "relaxed_in": "r²SCAN+U+rVV10 (U = 2.5 eV on Fe)", "starting_structure": "a calculated one from the Alexandria database"}, "ground_state": {"method": "r²SCAN+U+rVV10", "program": "dft", "energy_above_hull_meV_per_atom": 70}, "notes_on_the_results": {"notes": ["By their coarse meshes of k-points, the list's energies can be several meV off.", "The crystal's relaxation moved far from the starting structure.", "The magnetic order is undecided, since the lowest states are too close to rank with confidence. One of them has a net moment of 5.0 μB per formula unit, and the values are for another. Spins are opposed in all of the Fe–Tc pairs at 3.76 Å and in all at 4.68 Å. The spins form alternating (110) layers, 1.2 to 4.7 Å apart.", "This is the lowest state found from 19 collinear starts. The list's distances and energies, per Fe or Tc atom, are from rougher runs with fewer k-points, on the structure relaxed from parallel spins. With the two compared states relaxed and with the full k-points, this state lies 28 meV per Fe or Tc atom below parallel spins. The order that is lowest in the list has no final run to set against this one, so the pattern of the opposed spins is in doubt. The gap depends on the order: in r²SCAN+U+rVV10 and on the same k-points, another state, with a net moment of 5.0 μB per formula unit, has a gap that is 0.14 eV narrower. The list leaves out further states, from −21 up.", "In its magnetic order, a distortion strains the crystal by up to 0.2% and shifts atoms by up to 0.02 Å, which is averaged out in the structure that is given.", "The electrons with a U may settle in several states, and this is the lowest that a search found in this cell.", "The ground state's band edges weren't searched for again with spin–orbit coupling, so its gap with that may be too wide.", "The crystal has moments on Tc, which has no U, and in our tests on such compounds the gap in r²SCAN+U+rVV10 was typically a third of HSE06's."]}}